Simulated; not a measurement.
{"formula": "Na3AuS2", "space_group": "R-3c", "property": "effective masses", "method": {"name": "r²SCAN without spin–orbit coupling or phonons, as the bare bands' conductivity masses, averaged over each edge's carriers at 300 K", "program": "The DFT code and BoltzTraP2 26.3.1", "known_error": "In our tests against HSE06 with spin–orbit coupling, r²SCAN's mean masses were 8% off for the electrons of 12 semiconductors and 13% off for the holes of nine, which were mostly too light."}, "notes": ["A carrier's mass is the harmonic mean over directions.", "The distance to the next band is the least at one k-point, among the states within 0.1 eV of the edge.", "Spin–orbit coupling on its heavy atoms can change the masses markedly.", "Coordinates of k are in the reciprocal axes of the conventional cell.", "The remaining notes are on the crystal's structure and ground state.", "The gap in r²SCAN is typically 20 to 30% too narrow, by our tests."], "structure": {"cell": {"a": 7.591, "c": 16.68}, "sites": [["Na", "18e", 0.2837, 0, 0.25], ["Au", "6b", 0, 0, 0], ["S", "12c", 0, 0, 0.1384]], "relaxed_in": "r²SCAN", "starting_structure": "a measured one from the Crystallography Open Database"}, "values": {"electron_mass_mₑ": 0.47, "electron_masses_by_direction_mₑ": {"in the ab plane": 1.7, "along c": 0.19}, "electron_density_of_states_mass_mₑ": 1.1, "effective_density_of_conduction_states_at_300_K_per_cm3": 2.9e+19, "conduction_bottom_at": "Γ", "distance_to_the_next_conduction_band_eV": 0.55, "hole_mass_mₑ": 1.6, "hole_masses_by_direction_mₑ": {"in the ab plane": 2.5, "along c": 0.91}, "hole_density_of_states_mass_mₑ": 3.9, "effective_density_of_valence_states_at_300_K_per_cm3": 1.9e+20, "valence_top_at": "zone-boundary point k = (0, 0.5, 1)", "distance_to_the_next_valence_band_eV": 0.07}, "ground_state": {"method": "r²SCAN", "program": "dft", "energy_above_hull_meV_per_atom": 0, "magnetic_order": "none"}, "run_times": {"this_property": ["r²SCAN single point with band energies, 2 runs (12 atoms, 50 k-points): 8 s (bands at 1 k-point) and 16 s (bands at 32 k-points) on 4 vCPUs (AMD EPYC).", "r²SCAN single point with band energies, 5 runs (12 atoms, 50 k-points): from 11 s to 16 s (both of those: bands at 320 k-points) on 16 vCPUs (AMD EPYC), summing to 72 s.", "BoltzTraP2, band interpolation and Boltzmann transport (12 atoms, 5 bands, 710 irreducible k-points): 22 s on 4 vCPUs (AMD EPYC).", "Together these used 22 vCPU-minutes."]}}